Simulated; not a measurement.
{"formula": "Ni2FeGeO6", "space_group": "P1", "property": "band gap", "method": {"name": "HSE06, without phonons or spin–orbit coupling", "program": "dft", "known_error": "In our tests on 44 magnetic insulators of 3d metals, HSE06 missed the measured gap, mostly an edge of absorption, by 0.7 eV on average, and was usually too wide."}, "notes": ["Whether the gap is direct is judged in the zone of the magnetic cell, which is twice as large as the crystal's primitive cell and folds its bands.", "The remaining notes are on the crystal's structure and ground state.", "r²SCAN+U can choose the wrong magnetic order, or give one to a crystal that really has none."], "structure": {"cell": {"a": 4.903, "b": 4.94, "c": 5.297, "alpha": 62.76, "beta": 89.77, "gamma": 61.31}, "sites": [["Ni", "1a", 0, 0, 0], ["Ni", "1a", 0.4908, 0.0209, 0.4693], ["Fe", "1a", 0.2074, 0.5914, 0.6063], ["Ge", "1a", 0.6923, 0.6103, 0.0765], ["O", "1a", 0.0664, 0.1421, 0.2629], ["O", "1a", 0.2937, 0.1032, 0.7978], ["O", "1a", 0.4214, 0.5109, 0.2845], ["O", "1a", 0.5954, 0.512, 0.7916], ["O", "1a", 0.798, 0.797, 0.2692], ["O", "1a", 0.9008, 0.8094, 0.7978]], "relaxed_in": "r²SCAN+U (U = 2.4 eV on Ni and 2.5 eV on Fe)", "starting_structure": "a calculated one from the Alexandria database"}, "values": {"band_gap_eV": 2.05, "gap_type": "indirect, but nearly direct", "least_direct_gap_eV": 2.06, "sizes_of_the_largest_moments_within_atomic_spheres_μB": {"Fe": 3.96, "Ni": 1.67, "O": 0.11}}, "ground_state": {"method": "r²SCAN+U", "program": "dft", "energy_above_hull_meV_per_atom": 69, "band_gap_eV": 0.68, "magnetic_order": "antiferromagnetic"}, "run_times": {"this_property": ["HSE06 single point with band energies (20 atoms, 40 k-points, bands at 6 k-points, spin-polarised): 96 s on 16 vCPUs (AMD EPYC)."]}}